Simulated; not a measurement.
{"formula": "Na2LiUO4", "space_group": "I4/mmm", "property": "band gap", "method": {"name": "HSE06, without phonons or spin–orbit coupling", "program": "dft", "known_error": "We have no test on such magnets, and in our tests on four magnetic dioxides of actinides HSE06 missed the measured gap by 0.3 eV on average."}, "notes": ["Whether the gap is direct is judged in the zone of the magnetic cell, which is twice as large as the crystal's primitive cell and folds its bands.", "Spin–orbit coupling, which is left out, splits a partly filled f shell, and may change this gap markedly.", "The remaining notes are on the crystal's structure and ground state.", "The ground state's moments on uranium are the spins alone, without the orbital moments that spin–orbit coupling brings. The real moments on uranium, and their order, may be quite different, or they may vanish.", "r²SCAN+U can choose the wrong magnetic order, or give one to a crystal that really has none."], "structure": {"cell": {"a": 4.528, "c": 10.124}, "sites": [["Na", "4d", 0, 0.5, 0.25], ["Li", "2a", 0, 0, 0], ["U", "2b", 0, 0, 0.5], ["O", "4c", 0, 0.5, 0], ["O", "4e", 0, 0, 0.3026]], "relaxed_in": "r²SCAN+U (U = 1 eV on uranium)", "starting_structure": "a calculated one, made by putting other elements into a structure from the Materials Project or the Crystallography Open Database and relaxing it with the learned potential PET-OMat"}, "values": {"band_gap_eV": 3.66, "gap_type": "direct", "least_direct_gap_eV": 3.66, "band_gap_with_spin_orbit_eV": null, "sizes_of_the_largest_moments_within_atomic_spheres_μB": {"U": 0.82}}, "ground_state": {"method": "r²SCAN+U", "program": "dft", "energy_above_hull_meV_per_atom": 24, "band_gap_eV": 2.34, "band_gap_with_spin_orbit_eV": 1.92, "magnetic_order": "antiferromagnetic"}, "notes_on_the_results": {"notes": ["HSE06 with spin–orbit coupling isn't set up here for magnets. The change that the coupling makes in r²SCAN+U would leave a gap of 3.24 eV, but what it does to this partly filled shell there needn't hold in HSE06."]}, "run_times": {"this_property": ["HSE06 single point with band energies, 2 runs (16 atoms, 36 k-points, bands at 4 k-points, spin-polarised): 2.0 to 2.5 min each on 16 vCPUs (Intel Xeon).", "PBEsol+U single point, 2 runs (16 atoms, 3×3×3 k-mesh, spin-polarised): 10 s each on 4 vCPUs (Intel Xeon).", "PBEsol+U search for the lowest filling of the orbitals (16 atoms, 3×3×3 k-mesh, spin-polarised, light settings): 10 s on 4 vCPUs (Intel Xeon).", "Together these used 73 vCPU-minutes."]}}